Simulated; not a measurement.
{"formula": "Au8Sn2Bi", "space_group": "C2/m", "property": "electric field gradients and quadrupole couplings", "method": {"name": "r²SCAN", "program": "dft", "known_error": "In our tests on 74 crystals, 83 quadrupole couplings of various elements lay typically 10% from the measured ones, and within 25% four times in five, though small ones can be far off."}, "notes": ["Spin–orbit coupling is left out, which can move the gradients at and beside Au, Sn and Bi. In our tests it moved some heavy elements' by next to nothing, and Bi's in Bi₂Se₃ by over half."], "caution": "Some of these results are doubtful; see the notes after them.", "structure": {"cell": {"a": 14.608, "b": 3.793, "c": 9.332, "beta": 117.42}, "sites": [["Au", "4i", 0.0508, 0, 0.4097], ["Au", "4i", 0.2389, 0, 0.8808], ["Au", "4i", 0.3576, 0, 0.7159], ["Au", "4i", 0.4218, 0, 0.1784], ["Sn", "4i", 0.3093, 0, 0.3711], ["Bi", "2a", 0, 0, 0]], "relaxed_in": "r²SCAN", "starting_structure": "a calculated one from the Alexandria database"}, "values": {"sites": null}, "ground_state": {"method": "r²SCAN", "program": "dft", "energy_above_hull_meV_per_atom": 69, "magnetic_order": "none"}, "notes_on_the_results": {"notes": ["The gradients are for atoms at rest. Vzz is the tensor's principal value of largest size, in 10²¹ V/m², and η its asymmetry. C_Q is the size of eQVzz/h, for ²⁰⁹Bi, which has spin 9/2 and Q = −422 mb (arXiv:2503.19488). A site's number counts its element's sites in the structure's order. None is given as a value, since a gradient at Bi didn't settle.", "The gradient at Bi didn't settle, since its Vzz of about +3.60 changes by 2.19 on a coarser mesh of k-points.", "Vzz at other sites: Au1 +8.93 (with η = 0.82, so of unsure sign), Au2 −7.57, Au3 −17.9, Au4 −15.6, Sn −6.47 (with η = 0.87, so of unsure sign).", "At another element's site that isn't called unsure, a coarser mesh of k-points may change the gradient by up to a quarter, or by 0.04 × 10²¹ V/m² where it is small.", "The remaining notes are on the crystal's structure and ground state.", "Started from a learned potential's guess instead, DFT relaxes the crystal into another form, with space group C2/m and 21.07 Å³ per atom, which is 6 meV per atom lower, and which the energy above the hull doesn't count."]}, "run_times": {"this_property": ["r²SCAN single point with electric field gradients, 2 runs (11 atoms, 800 eV cutoff): 87 s (864 k-points) and 91 s (432 k-points) on 16 vCPUs (Intel Xeon)."]}}